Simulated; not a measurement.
{"formula": "AsP", "space_group": "C2/m", "property": "relaxed structure and formation energy", "method": {"name": "r²SCAN+rVV10", "program": "dft", "known_error": "On layered crystals in our tests, it missed measured formation enthalpies by 0.08 eV per atom and volumes by 1.9% on average. Its competing phases and elements may have used any of our builds. Put on one zero, their energies agreed within 0.13 meV per atom in nine of ten, but about one magnetic run in fifty ended in another state."}, "notes": ["DFT took every step of the relaxation. No distortion of lower symmetry was looked for, except any that an order of spins or orbitals brings, so the crystal may be unstable against one.", "The hull is built from a list of measured and predicted phases of these elements, in the same method. Most of those were relaxed by a learned potential and then loosely by DFT, which in a few left the potential's cell as it was.", "The states at the Fermi level are averaged over about 0.1 eV.", "The formation energy is relative to grey As and black P (measured enthalpies usually start from red P or else from white P, which lies higher)."], "caution": "Some of these results are doubtful; see the notes after them.", "structure": {"cell": {"a": 7.072, "b": 3.63, "c": 6.266, "beta": 107.25}, "sites": [["As", "4i", 0.0922, 0, 0.3547], ["P", "4i", 0.4146, 0, 0.1271]], "relaxed_in": "r²SCAN+rVV10", "before_relaxation": {"source": "a calculated one from the Alexandria database", "space_group": "C2/m", "cell": {"a": 7.188, "b": 3.662, "c": 6.328, "beta": 107.35}, "sites": [["As", "4i", 0.0922, 0, 0.3547], ["P", "4i", 0.4153, 0, 0.1256]]}}, "values": {"formation_energy_eV_per_atom": 0.065, "energy_above_hull_meV_per_atom": 65, "cohesive_energy_eV_per_atom": 3.24, "band_gap_eV": 0.0, "states_at_fermi_level_per_eV_per_atom": 0.1, "unenhanced_sommerfeld_coefficient_mJ_per_K2_per_mol_of_atoms": 0.23, "density_g_per_cm3": 4.58, "volume_Å3_per_atom": 19.2, "magnetic_order": "none", "dimensions_of_bonding": 2, "is_polar": false, "nearest_neighbours_Å": {"P–P": 2.27, "As–P": 2.42}, "neighbours": {"As": "2 P at 2.42 Å and 1 As at 2.53 Å", "P": "1 P at 2.27 Å and 2 As at 2.42 Å"}, "lowest_mixture_of_other_formulas": [{"formula": "As", "share_of_atoms": 0.5}, {"formula": "P", "share_of_atoms": 0.5}], "energy_above_that_mixture_meV_per_atom": 65, "lower_form_from_a_second_start": {"space_group": "C2/m", "cell": {"a": 9.776, "b": 3.437, "c": 5.938, "beta": 101.04}, "sites": [["As", "4i", 0.074, 0, 0.3511], ["P", "4i", 0.4388, 0, 0.1411]]}}, "measured": ["Measured on AsP (alloy, Cmce): band gap 0.23 eV (FTIR absorption).", "Measured on P0.5As0.5 (alloy, Cmce): band gap 0.26 eV (absorption edge from polarised infrared reflection)."], "notes_on_the_results": {"notes": ["The strongest bonds, judged by their lengths, form layers, and the shortest contact between those is P–P at 3.01 Å.", "Started from a learned potential's guess instead, DFT relaxes the crystal into another form, with space group C2/m and 24.48 Å³ per atom, which is 4 meV per atom lower.", "Neighbours in that form: As has 2 P at 2.37 Å and 1 As at 2.49 Å. P has 1 P at 2.24 Å and 2 As at 2.37 Å.", "In that form the strongest bonds, judged by their lengths, form layers, and the shortest contact between those is As–As at 3.95 Å.", "The other values and the later notes are of the crystal, and not of that form.", "Another structure of this formula, one from the Materials Project in space group C2/m too but with its atoms arranged differently, lies 40 meV per atom below the crystal. That structure has a formation energy of 0.025 eV per atom and 21.6 Å³ per atom, and is listed with 4 atoms in its primitive cell. On its own mesh of k-points, that structure's gap is 0.1 eV in r²SCAN+rVV10 (a full calculation, which looks between those k-points, may find it up to 1 eV narrower, or closed).", "No moments survive from a start with parallel spins.", "Its electrons could fill whole bands, but these overlap the next by at least 0.79 eV."]}, "run_times": {"relaxation_and_ground_state": ["The learned potential PET-MAD, first guess at the structure, which DFT may not use (4 atoms): 10 s on 4 vCPUs (Intel Xeon).", "r²SCAN+rVV10 single point, 6 runs (4 atoms): from 7 s (120 k-points, light settings) to 17 s (420 k-points, spin-polarised, light settings) on 4 vCPUs (Intel Xeon), summing to 69 s.", "r²SCAN+rVV10 relaxation, 3 runs (4 atoms): from 11 s (200 k-points, 8 steps) to 22 s (200 k-points, 12 steps) on 4 vCPUs (Intel Xeon), summing to 47 s.", "r²SCAN+rVV10 relaxation, 3 runs (4 atoms): from 6 s (432 k-points, 6 steps) to 15 s (2,916 k-points, 7 steps) on 16 vCPUs (AMD EPYC), summing to 31 s.", "r²SCAN+rVV10 single point with band energies, 2 runs (4 atoms, 576 k-points): 5 s (bands at 795 k-points) and 7 s (bands at 2,637 k-points) on 16 vCPUs (AMD EPYC).", "r²SCAN+rVV10 single point with band energies, 2 runs (4 atoms, 576 k-points): 13 s (bands at 48 k-points) and 13 s (bands at 11 k-points) on 4 vCPUs (Intel Xeon).", "Together these used 22 vCPU-minutes."]}}